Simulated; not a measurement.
{"formula": "Ba2GeO4", "space_group": "P2_1/m", "property": "effective masses", "method": {"name": "r²SCAN without spin–orbit coupling or phonons, as the bare bands' conductivity masses, averaged over each edge's carriers at 300 K", "program": "The DFT code and BoltzTraP2 26.3.1", "known_error": "We have no test on bands as narrow as its holes', whose masses depend strongly on the functional, and whose real carriers often hop as small polarons, while in our tests the electrons' masses of 12 semiconductors were 8% off HSE06's."}, "notes": ["A carrier's mass is the harmonic mean over directions.", "The distance to the next band is the least at one k-point, among the states within 0.1 eV of the edge.", "Values are capped at 50 mₑ. A heavier mass is only rough, and the interpolation's noise can make it far too light.", "Coordinates of k are in the reciprocal axes of the conventional cell.", "The remaining notes are on the crystal's structure and ground state.", "The gap in r²SCAN is typically 20 to 30% too narrow, by our tests."], "caution": "The crystal's structure or ground state is in some doubt; see the notes after the results.", "structure": {"cell": {"a": 5.906, "b": 6.03, "c": 7.546, "beta": 109.91}, "sites": [["Ba", "2e", 0.1846, 0.25, 0.0219], ["Ba", "2e", 0.3022, 0.25, 0.5712], ["Ge", "2e", 0.7638, 0.25, 0.211], ["O", "2e", 0.5596, 0.25, 0.3355], ["O", "2e", 0.6196, 0.25, 0.9628], ["O", "4f", 0.0413, 0.5193, 0.7292]], "relaxed_in": "r²SCAN", "starting_structure": "a calculated one from the Alexandria database"}, "values": {"electron_mass_mₑ": 0.46, "electron_masses_by_direction_mₑ": {"along b": 0.41, "at 7° from the normal to the bc plane": 0.45, "at 7° from c": 0.52}, "electron_density_of_states_mass_mₑ": 0.45, "effective_density_of_conduction_states_at_300_K_per_cm3": 7.5e+18, "conduction_bottom_at": "Γ", "distance_to_the_next_conduction_band_eV": 1.05, "hole_mass_mₑ": 5.8, "hole_masses_by_direction_mₑ": {"along b": 2.7, "along [101]": 7.3, "at 15° from [10−1]": "over 50"}, "hole_density_of_states_mass_mₑ": 8.8, "effective_density_of_valence_states_at_300_K_per_cm3": 6.6e+20, "valence_top_at": "near k = (0.2, 0, −0.26)", "distance_to_the_next_valence_band_eV": 0.05}, "ground_state": {"method": "r²SCAN", "program": "dft", "energy_above_hull_meV_per_atom": 72, "magnetic_order": "none"}, "notes_on_the_results": {"notes": ["The valence band comes within 0.02 eV of its top at Γ too.", "Holes, whose edge lies at a point near k = (0.2, 0, −0.26): 2.70 mₑ along b, 7.26 along [101] and 74 at 15° from [10−1], with a harmonic mean of 5.75. Their band comes within 0.02 eV of that edge at Γ, where the gap counts as direct. Their density-of-states mass, with all bands and valleys, is 8.83 mₑ. At the edge's own wavevector, the next band lies 0.18 eV lower. Among the states within 0.1 eV of the edge, that vertical distance falls to about 0.05 eV.", "The remaining notes are on the crystal's structure and ground state.", "The crystal lies 72 meV per atom above another structure of this formula, one from the Materials Project in space group P2_1/c."]}, "run_times": {"this_property": ["r²SCAN single point with band energies, 5 runs (14 atoms, 36 k-points): from 9 s (bands at 66 k-points) to 20 s (bands at 320 k-points) on 16 vCPUs (AMD EPYC), summing to 82 s.", "r²SCAN single point with band energies, 2 runs (14 atoms, 36 k-points): 7 s (bands at 1 k-point) and 19 s (bands at 46 k-points) on 4 vCPUs (AMD EPYC).", "BoltzTraP2, band interpolation and Boltzmann transport (14 atoms, 7 bands, 625 irreducible k-points): 30 s on 4 vCPUs (AMD EPYC).", "Together these used 26 vCPU-minutes."]}}